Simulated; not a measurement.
{"formula": "MgFe2Br8", "space_group": "C2/m", "property": "relaxed structure and formation energy", "method": {"name": "r²SCAN+U+rVV10 (U = 2.5 eV on Fe)", "program": "dft", "known_error": "On oxides and halides with a U in our tests, it missed measured formation enthalpies by 0.03 eV per atom and volumes by 2% on average. Its competing phases and elements may have used any of our builds. Put on one zero, their energies agreed within 0.13 meV per atom in nine of ten, but about one magnetic run in fifty ended in another state."}, "notes": ["A learned potential took the relaxation's first steps, and DFT finished it. No distortion of lower symmetry was looked for, except any that an order of spins or orbitals brings, so the crystal may be unstable against one.", "The hull is built from a list of measured and predicted phases of these elements, in the same method. Most of those were relaxed by a learned potential and then loosely by DFT, which in a few left the potential's cell as it was.", "The energies of the metals with a U, and of O₂, F₂ and Cl₂, each have a shift that is fitted to measured formation enthalpies.", "A label such as Br1 counts that element's sites, in the structure's order.", "The formation energy is relative to hcp Mg, Fe's fitted energy and solid Br₂.", "Its gap is called direct or indirect in the zone of the magnetic cell, which is twice as large as the crystal's primitive cell and folds its bands.", "In our tests on five chlorides and bromides, the gap in r²SCAN with a U was up to 1.5 eV too narrow.", "r²SCAN+U+rVV10 can choose the wrong magnetic order, or give one to a crystal that really has none."], "caution": "Some of these results are doubtful; see the notes after them.", "values": {"formation_energy_eV_per_atom": -0.893, "energy_above_hull_meV_per_atom": 52, "band_gap_eV": 2.09, "gap_is_direct": true, "least_direct_gap_eV": 2.09, "density_g_per_cm3": 3.86, "volume_Å3_per_atom": 30.33, "magnetic_order": "antiferromagnetic", "kind_of_order_is_decided_in_this_method": true, "net_moment_μB_per_formula_unit": 0.0, "dimensions_of_bonding": 1, "is_polar": false, "nearest_neighbours_Å": {"Fe–Br": 2.29, "Mg–Br": 2.66}, "neighbours": {"Mg": "6 Br (4 at 2.66 and 2 at 2.71 Å) [MgBr₆ octahedron, angles 87 to 93°]", "Fe": "4 Br (1 at 2.29, 1 at 2.37 and 2 at 2.39 Å) [FeBr₄ tetrahedron, angles 100 to 113°]", "Br1": "1 Fe at 2.37 Å and 1 Mg at 2.71 Å", "Br2": "1 Fe at 2.29 Å", "Br3": "1 Fe at 2.39 Å and 1 Mg at 2.66 Å"}, "shortest_distances_of_other_pairs_Å": {"Mg–Fe": 3.43}, "lowest_mixture_of_other_formulas": [{"formula": "FeBr3", "space_group": "R-3", "share_of_atoms": 0.727, "formation_energy_eV_per_atom": -0.658, "structure_is_from": "the Materials Project"}, {"formula": "MgBr2", "space_group": "P-3m1", "share_of_atoms": 0.273, "formation_energy_eV_per_atom": -1.71, "structure_is_from": "the Materials Project"}], "energy_above_that_mixture_meV_per_atom": 52}, "structure": {"cell": {"a": 13.39, "b": 7.876, "c": 6.335, "beta": 92.93}, "sites": [["Mg", "2a", 0, 0, 0], ["Fe", "4i", 0.1747, 0, 0.6222], ["Br", "4i", 0.1715, 0, 0.2479], ["Br", "4i", 0.3396, 0, 0.7394], ["Br", "8j", 0.0838, 0.2327, 0.7606]], "relaxed_in": "r²SCAN+U+rVV10 (U = 2.5 eV on Fe)", "before_relaxation": {"source": "a calculated one from the Open Quantum Materials Database", "space_group": "C2/m", "cell": {"a": 12.01, "b": 10.649, "c": 6.41, "beta": 94.26}, "sites": [["Mg", "2a", 0, 0, 0], ["Fe", "4i", 0.1985, 0, 0.6404], ["Br", "4i", 0.1902, 0, 0.2698], ["Br", "4i", 0.383, 0, 0.7559], ["Br", "8j", 0.0998, 0.1737, 0.7752]]}}, "notes_on_the_results": {"notes": ["The crystal's relaxation moved far from the starting structure.", "Through its 6 Br, Mg shares edges with 2 Fe, and corners with 2 Fe. Through its 4 Br, Fe shares an edge with 1 Mg, and a corner with 1 Mg.", "The strongest bonds, judged by their lengths, form chains, and the shortest contact between those is Br–Br at 3.89 Å.", "Occupations of the d shells' natural orbitals, out of 1 for each spin, with U = 2.5 eV on Fe: Fe, majority 1.00 × 5 and minority 0.29, 0.28, 0.24, 0.14, 0.10."]}, "run_times": {"relaxation_and_ground_state": ["The learned potential PET-OMat, first guess at the structure, which DFT may not use (11 atoms): 8 s on 4 vCPUs (Intel Xeon).", "r²SCAN+U+rVV10 single point, 7 runs (11 atoms): from 16 s (30 k-points, spin-polarised) to 33 s (30 k-points, spin-polarised, light settings) on 4 vCPUs (Intel Xeon), summing to 2.9 min.", "r²SCAN+U+rVV10 single point, 16 runs (spin-polarised, light settings): from 6 s (22 atoms, 18 k-points) to 22 s (22 atoms, 15 k-points) on 16 vCPUs, summing to 3.3 min.", "r²SCAN+U+rVV10 relaxation, 5 runs (spin-polarised): from 10 s (11 atoms, 30 k-points, 2 steps) to 87 s (22 atoms, 64 k-points, 6 steps) on 16 vCPUs, summing to 3.0 min.", "r²SCAN+U+rVV10 single point with band energies, 2 runs (22 atoms, 64 k-points, spin-polarised): 33 s (bands at 42 k-points) and 67 s (bands at 35 k-points) on 16 vCPUs.", "Together these used 2.3 vCPU-hours."]}}